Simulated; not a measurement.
{"formula": "CsAlO2", "space_group": "Fd-3m", "property": "orbital make-up of the electronic states", "method": {"name": "r²SCAN, with Löwdin's projections of the states", "program": "our DFT code", "known_error": "In our tests on 61 crystals, our DFT code and VASP agreed within 0.05 eV on a centre and 1 point on a share nine times in ten, but another choice of orbitals often changes a share by 10 to 60% of itself, and typically moves a centre by 0.1 eV, or by 0.3 for an early metal's d and 0.7 for a metal's p."}, "notes": ["Our DFT code projects the states on free atoms' orbitals, made orthogonal by Löwdin's method, and our own script averages over energy, so counts and shares are approximate.", "A shell's centre is the mean energy of the middle 80% of its filled states, over all its element's atoms, and its marks are the means around their 10% and 90% points. Its count includes its share of the bonds, so a formally empty shell has one too.", "What a shell has below the lowest energy that is counted, as in the 2s bands of N, O and F, is left out, so its count can be short.", "Energies are from the valence-band top, and states are counted down to −12 eV, or −17 for Cs 5p. A shell may have gaps between its marks, so its centre is a mean and needn't be a level. Weight in a distant band can pull a mark far out, and the centre too.", "The shares of the highest filled and the lowest empty state are means over any states that are degenerate with them. Those within 0.3 eV can differ, since a flatter band nearby can outweigh that state.", "The empty d shell of Cs isn't projected on, so the other atoms' shares take in part of that weight.", "These states are calculated without spin–orbit coupling, which would split Cs 5p.", "The remaining notes are on the crystal's structure and ground state.", "The gap in r²SCAN is typically 20 to 30% too narrow, by our tests."], "caution": "Some of these results are doubtful; see the notes after them.", "structure": {"origin_choice": 2, "cell": {"a": 8.126}, "sites": [["Cs", "8a", 0.125, 0.125, 0.125], ["Al", "8b", 0.375, 0.375, 0.375], ["O", "16d", 0.5, 0.5, 0.5]], "relaxed_in": "r²SCAN", "starting_structure": "a measured one from the Crystallography Open Database"}, "values": {"filled_shells": {"Cs 5p": {"electrons_per_atom": 5.9, "centre_eV": -7.46, "lower_mark_eV": -8.3, "upper_mark_eV": -6.4}, "Al 3p": {"electrons_per_atom": 0.8, "centre_eV": -3.16, "lower_mark_eV": -7.1, "upper_mark_eV": -1.2}, "O 2p": {"electrons_per_atom": 5.3, "centre_eV": -1.84, "lower_mark_eV": -4.4, "upper_mark_eV": -0.4}}, "shares_within_0.3_eV_of_the_valence_band_top_percent": {"O 2p": 98, "Al 3p": 1, "the rest": 1}, "shares_within_0.3_eV_of_the_conduction_band_bottom_percent": {"Al 3p": 2, "O 2p": 2, "the rest": 96}, "shares_of_the_highest_filled_state_percent": {"O 2p": 99, "the rest": 1}, "shares_of_the_lowest_empty_state_percent": {"the rest": 100}}, "ground_state": {"method": "r²SCAN", "program": "our DFT code", "energy_above_hull_meV_per_atom": 0, "magnetic_order": "none"}, "notes_on_the_results": {"notes": ["The highest energy at which Cs 5p holds most of the states is −6.49 eV, and the next band begins 0.30 eV above that.", "The rest of the states lies in shells that aren't named, such as most elements' outer s, or in no orbital, as between the atoms. At the conduction-band bottom it is so large that the named shells are a poor description. Most metals' empty p shells aren't projected on, so their neighbours' counts and shares take in part of that weight."]}, "run_times": {"this_property": ["Our DFT code, r²SCAN single point with density of states (8 atoms, 6×6×6 k-mesh, 12×12×12 k-mesh for the density of states): 10 s on 4 vCPUs (AMD EPYC)."]}}